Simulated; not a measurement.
{"material": "amorphous Ga₀.₉In₀.₁O₁.₅ on Si", "family": "amorphous insulators on silicon, germanium and other cubic channels", "design": {"channel": "Si", "host": "Ga", "guest": "In", "share": 0.1, "nitrogen": 0}, "what": "one periodic stack of amorphous Ga₀.₉In₀.₁O₁.₅ and Si(001), with two interfaces", "formula": "Ga49In5O97Si88", "method": "A stack is periodic, with two abrupt interfaces on Si(001), and has no native oxide, interlayer, hydrogen or fixed charge. The insulator has just enough extra anions to take the electrons of the faces' cut bonds. The insulator was melted and quenched between the faces by the learned potential PET-MAD, with every mass set to 25 u, under restraints that keep the channel whole, its back bonds free of anions, the anions apart and the film unpolarised. Then r²SCAN relaxed it for up to about eight steps at one k-point, with the channel's inner planes held, and lined up the two sides by the potentials at their atoms. The insulator's edges are medians over 6 cells of the glass alone, which PET-MAD quenched and r²SCAN relaxed. They are from PBE0 with 1/ε∞ of exact exchange, in one snapshot of PET-MAD's zero-point and 300 K vibrations. The channel's edges are HSE06's at r²SCAN's lattice, with the valence edge raised as spin–orbit coupling raises r²SCAN's. The code is our DFT code, but for the channel's lattice and spin–orbit shift and the glass's ε∞, which are VASP's.", "check_against_measurements": {"summary": "This method failed its check, against internal photoemission from one group on 12 channels and photoemission from seven groups on silicon. Between channels, a change in the insulator's conduction edge over the channel's valence edge was 0.68 eV off (root mean square), where 0.5 was allowed and predicting no change gives 0.70. A change of insulator was 0.69 eV off for electrons, against 0.64, and 0.87 for holes, against 0.92. Without silica, both were about twice as far off as predicting no change. Against internal photoemission, the conduction edges of insulators other than silica lay 0.5 eV too low on silicon, on average, and 0.5 eV too high on germanium. Barriers for holes were 0.7 eV too high on average, and Al₂O₃'s and HfO₂'s on silicon 0.9 to 2.3 eV too high. Nine of the alloy channels weren't compared, SiGe among them. The channel's gap, which the barrier for electrons subtracts, is unchecked, as are the density, the permittivity and the bonds.", "properties": {}}, "caveats": ["The potential feels no long-range field, and it sets where the ions near the interface end up, and so the interface's dipole. Melting eight pairs again in r²SCAN moved their mean barriers by up to 0.7 eV, and the standard errors leave that out.", "A stack has a gap if r²SCAN gives it over 0.3 eV at its one k-point. The others are averaged in, and the mean is unsound if they are the majority.", "By our own rule, a cell is partly crystallised if its cations' strongest Bragg peak is over half a perfect crystal's. Glassy ones have 0.15 to 0.4 of it, and some lie between.", "The hybrid's gaps of these glasses can miss those of real films by about 2 eV either way. Silica's is 9.9 eV against a measured 8.9 (Afanas'ev and Stesmans, 2000)."], "this_stack": {"electron_barrier_ev": null, "hole_barrier_ev": null, "r2scan_gap_at_one_k_point_ev": 0.077}, "mean_of_all_stacks": {"electron_barrier_ev": null, "hole_barrier_ev": null, "percent_with_a_gap": 10.0}, "partly_crystallised": false, "strongest_bragg_peak_of_the_cations": 0.191, "mean_atom_of_the_channel_faces": {"bonds_to_insulator_anions": 2.062, "bonds_to_insulator_cations": 0.0, "bonds_along_the_face": 0.0, "share_with_under_four_bonds": 0.0}, "largest_force_left_ev_angstrom": 0.066, "quench_ps": 15.0, "structure_from_learned_potential": {"lattice_angstrom": [[10.88, 0.0, 0.0], [0.0, 10.88, 0.0], [0.0, 0.0, 31.902]], "sites_fractional": [["Si", 0.0109, 0.977, 0.4429], ["Si", 0.2751, 0.2695, 0.4278], ["Si", 0.996, 0.4819, 0.4279], ["Si", 0.2889, 0.7562, 0.4257], ["Si", 0.4893, 0.9763, 0.4287], ["Si", 0.7943, 0.2654, 0.4261], ["Si", 0.4905, 0.4672, 0.4245], ["Si", 0.7879, 0.7831, 0.4338], ["Si", 0.1346, 0.3763, 0.3837], ["Si", 0.3827, 0.1245, 0.3864], ["Si", 0.1298, 0.8709, 0.388], ["Si", 0.3879, 0.6144, 0.3822], ["Si", 0.6389, 0.3656, 0.3847], ["Si", 0.8956, 0.1154, 0.3851], ["Si", 0.6406, 0.8789, 0.3871], ["Si", 0.8792, 0.6273, 0.389], ["Si", 0.0053, 0.2503, 0.3417], ["Si", 0.2511, 0.001, 0.3435], ["Si", 0.0017, 0.7507, 0.3435], ["Si", 0.2519, 0.5024, 0.3402], ["Si", 0.5046, 0.2484, 0.342], ["Si", 0.7568, 0.0056, 0.3422], ["Si", 0.5099, 0.7531, 0.3427], ["Si", 0.7521, 0.505, 0.3431], ["Si", 0.125, 0.125, 0.2984], ["Si", 0.375, 0.375, 0.2984], ["Si", 0.125, 0.625, 0.2984], ["Si", 0.375, 0.875, 0.2984], ["Si", 0.625, 0.125, 0.2984], ["Si", 0.875, 0.375, 0.2984], ["Si", 0.625, 0.625, 0.2984], ["Si", 0.875, 0.875, 0.2984], ["Si", 0.0, 0.0, 0.2558], ["Si", 0.25, 0.25, 0.2558], ["Si", 0.0, 0.5, 0.2558], ["Si", 0.25, 0.75, 0.2558], ["Si", 0.5, 0.0, 0.2558], ["Si", 0.75, 0.25, 0.2558], ["Si", 0.5, 0.5, 0.2558], ["Si", 0.75, 0.75, 0.2558], ["Si", 0.125, 0.375, 0.2131], ["Si", 0.375, 0.125, 0.2131], ["Si", 0.125, 0.875, 0.2131], ["Si", 0.375, 0.625, 0.2131], ["Si", 0.625, 0.375, 0.2131], ["Si", 0.875, 0.125, 0.2131], ["Si", 0.625, 0.875, 0.2131], ["Si", 0.875, 0.625, 0.2131], ["Si", 0.0, 0.25, 0.1705], ["Si", 0.25, 0.0, 0.1705], ["Si", 0.0, 0.75, 0.1705], ["Si", 0.25, 0.5, 0.1705], ["Si", 0.5, 0.25, 0.1705], ["Si", 0.75, 0.0, 0.1705], ["Si", 0.5, 0.75, 0.1705], ["Si", 0.75, 0.5, 0.1705], ["Si", 0.125, 0.125, 0.1279], ["Si", 0.375, 0.375, 0.1279], ["Si", 0.125, 0.625, 0.1279], ["Si", 0.375, 0.875, 0.1279], ["Si", 0.625, 0.125, 0.1279], ["Si", 0.875, 0.375, 0.1279], ["Si", 0.625, 0.625, 0.1279], ["Si", 0.875, 0.875, 0.1279], ["Si", 0.0017, 0.997, 0.0836], ["Si", 0.2527, 0.2473, 0.0846], ["Si", 1.0, 0.5002, 0.0863], ["Si", 0.2501, 0.7491, 0.0857], ["Si", 0.5001, 0.9961, 0.0832], ["Si", 0.7531, 0.247, 0.0844], ["Si", 0.5003, 0.4998, 0.0844], ["Si", 0.7487, 0.75, 0.0831], ["Si", 0.124, 0.3729, 0.0448], ["Si", 0.3737, 0.1232, 0.0399], ["Si", 0.1269, 0.8692, 0.0413], ["Si", 0.3681, 0.6198, 0.0427], ["Si", 0.6268, 0.3753, 0.0425], ["Si", 0.8775, 0.1189, 0.0399], ["Si", 0.6154, 0.8617, 0.0376], ["Si", 0.8805, 0.6252, 0.0425], ["Si", 0.984, 0.2739, 0.0003], ["Si", 0.2625, 0.9807, 0.9975], ["Si", 0.0297, 0.719, 0.9977], ["Si", 0.2312, 0.5055, 0.0001], ["Si", 0.5253, 0.2285, 0.0001], ["Si", 0.7267, 0.0106, 0.9995], ["Si", 0.4537, 0.7568, 0.9933], ["Si", 0.7728, 0.4825, 0.0012], ["O", 0.4838, 0.025, 0.7112], ["O", 0.7646, 0.9596, 0.9542], ["O", 0.8497, 0.2015, 0.6345], ["Ga", 0.0652, 0.603, 0.6784], ["Ga", 0.6396, 0.0658, 0.7362], ["O", 0.8998, 0.2661, 0.8311], ["Ga", 0.9319, 0.7837, 0.9023], ["O", 0.6306, 0.124, 0.9918], ["O", 0.7252, 0.7482, 0.4808], ["O", 0.8751, 0.9164, 0.8742], ["Ga", 0.5441, 0.4758, 0.8406], ["Ga", 0.567, 0.7601, 0.7714], ["Ga", 0.5201, 0.3, 0.7688], ["O", 0.904, 0.2309, 0.5498], ["In", 0.5727, 0.6773, 0.6798], ["O", 0.9729, 0.3057, 0.7434], ["Ga", 0.3774, 0.6602, 0.8993], ["O", 0.0217, 0.9283, 0.7023], ["O", 0.0134, 0.1435, 0.884], ["O", 0.4573, 0.6842, 0.9489], ["O", 0.6844, 0.7361, 0.7279], ["O", 0.2435, 0.1928, 0.5499], ["O", 0.0805, 0.5197, 0.8056], ["O", 0.2821, 0.4778, 0.5288], ["Ga", 0.7369, 0.9733, 0.8987], ["O", 0.6834, 0.6932, 0.8054], ["O", 0.283, 0.7096, 0.4778], ["O", 0.2632, 0.2345, 0.8899], ["O", 0.5319, 0.1428, 0.5494], ["O", 0.9017, 0.3675, 0.4374], ["O", 0.3245, 0.8122, 0.8778], ["O", 0.2029, 0.0324, 0.9547], ["O", 0.9822, 0.0988, 0.4753], ["O", 0.1792, 0.889, 0.6228], ["O", 0.0043, 0.4427, 0.6674], ["O", 0.7761, 0.3261, 0.914], ["Ga", 0.3436, 0.5294, 0.6277], ["O", 0.1638, 0.6811, 0.722], ["Ga", 0.7988, 0.6449, 0.7618], ["O", 0.3658, 0.8769, 0.9853], ["O", 0.5142, 0.6286, 0.8648], ["O", 0.4446, 0.8412, 0.7975], ["In", 0.3651, 0.5038, 0.7317], ["O", 0.2573, 0.985, 0.748], ["O", 0.2952, 0.4268, 0.9632], ["O", 0.8042, 0.0025, 0.5383], ["O", 0.1551, 0.2341, 0.807], ["Ga", 0.8969, 0.9199, 0.745], ["Ga", 0.8361, 0.1322, 0.5059], ["O", 0.7381, 0.4259, 0.6819], ["Ga", 0.6672, 0.7124, 0.8623], ["O", 0.4776, 0.4594, 0.7868], ["O", 0.8184, 0.7114, 0.554], ["O", 0.6647, 0.1215, 0.8832], ["O", 0.439, 0.0638, 0.8523], ["Ga", 0.8349, 0.6465, 0.6075], ["Ga", 0.6158, 0.2689, 0.9098], ["O", 0.324, 0.9344, 0.545], ["Ga", 0.3415, 0.3744, 0.9113], ["O", 0.1495, 0.718, 0.5467], ["In", 0.295, 0.8039, 0.7517], ["O", 0.7387, 0.2097, 0.4691], ["Ga", 0.0595, 0.6646, 0.7693], ["Ga", 0.2188, 0.3512, 0.5632], ["O", 0.4348, 0.319, 0.7148], ["O", 0.7283, 0.5354, 0.9567], ["Ga", 0.1367, 0.1116, 0.5074], ["Ga", 0.5815, 0.3403, 0.6853], ["O", 0.3814, 0.6572, 0.5875], ["O", 0.8974, 0.8779, 0.4506], ["O", 0.9734, 0.7807, 0.9568], ["Ga", 0.0253, 0.1272, 0.8249], ["In", 0.1417, 0.31, 0.6673], ["Ga", 0.9283, 0.2891, 0.8904], ["Ga", 0.4787, 0.9715, 0.6551], ["In", 0.4246, 0.5862, 0.511], ["O", 0.5802, 0.6115, 0.5464], ["O", 0.3846, 0.869, 0.4323], ["O", 0.3806, 0.3737, 0.4413], ["O", 0.973, 0.4606, 0.8913], ["Ga", 0.2262, 0.0606, 0.5923], ["O", 0.202, 0.1735, 0.7085], ["O", 0.4635, 0.5191, 0.6696], ["Ga", 0.2917, 0.1472, 0.8345], ["Ga", 0.4536, 0.8955, 0.8525], ["O", 0.399, 0.1843, 0.7844], ["O", 0.2751, 0.3777, 0.6184], ["O", 0.5323, 0.0004, 0.476], ["Ga", 0.1342, 0.5631, 0.518], ["Ga", 0.9689, 0.1195, 0.5921], ["O", 0.6084, 0.8678, 0.8762], ["O", 0.812, 0.47, 0.507], ["Ga", 0.9034, 0.4016, 0.5469], ["O", 0.9875, 0.0428, 0.7741], ["O", 0.3835, 0.0804, 0.6238], ["Ga", 0.5941, 0.1112, 0.8298], ["O", 0.599, 0.3043, 0.6285], ["Ga", 0.7799, 0.3657, 0.8109], ["O", 0.6445, 0.2338, 0.7294], ["Ga", 0.7237, 0.6026, 0.5154], ["Ga", 0.022, 0.8749, 0.6461], ["Ga", 0.1008, 0.5518, 0.8646], ["O", 0.0393, 0.252, 0.9532], ["O", 0.9046, 0.9735, 0.6219], ["O", 0.8341, 0.4725, 0.5966], ["O", 0.2075, 0.2122, 0.4676], ["O", 0.1741, 0.762, 0.7994], ["Ga", 0.1026, 0.3672, 0.7734], ["O", 0.7783, 0.4708, 0.7658], ["Ga", 0.5329, 0.1634, 0.6036], ["Ga", 0.1747, 0.844, 0.8493], ["O", 0.4916, 0.3659, 0.8813], ["Ga", 0.8853, 0.4254, 0.7168], ["O", 0.6769, 0.6811, 0.6257], ["O", 0.6534, 0.0085, 0.7893], ["O", 0.6292, 0.2731, 0.8134], ["O", 0.5833, 0.8649, 0.5543], ["Ga", 0.7447, 0.8541, 0.5315], ["O", 0.9416, 0.5908, 0.7271], ["O", 0.8055, 0.6722, 0.891], ["O", 0.1089, 0.1638, 0.6247], ["O", 0.5467, 0.5382, 0.4652], ["O", 0.7759, 0.995, 0.7096], ["O", 0.1327, 0.6125, 0.9841], ["O", 0.6247, 0.0478, 0.6373], ["O", 0.0805, 0.0292, 0.557], ["O", 0.2685, 0.5291, 0.8846], ["Ga", 0.7865, 0.0517, 0.6535], ["O", 0.2025, 0.6206, 0.6402], ["O", 0.4974, 0.2707, 0.9516], ["O", 0.1978, 0.4245, 0.7282], ["O", 0.4419, 0.6864, 0.7343], ["Ga", 0.1437, 0.1516, 0.9219], ["O", 0.1737, 0.0134, 0.842], ["O", 0.8785, 0.3779, 0.9935], ["Ga", 0.2189, 0.8414, 0.5119], ["Ga", 0.8001, 0.5037, 0.9052], ["O", 0.0681, 0.4406, 0.5537], ["O", 0.9137, 0.7743, 0.7743], ["Ga", 0.5463, 0.733, 0.5892], ["O", 0.0579, 0.549, 0.4683], ["O", 0.0735, 0.723, 0.8749], ["Ga", 0.4838, 0.9941, 0.5304], ["Ga", 0.3522, 0.1252, 0.7318], ["O", 0.1384, 0.948, 0.4771], ["O", 0.4773, 0.8094, 0.6435], ["Ga", 0.7739, 0.3512, 0.6305], ["Ga", 0.1079, 0.0504, 0.7318], ["O", 0.9634, 0.7096, 0.6423], ["Ga", 0.2278, 0.7415, 0.5994], ["O", 0.7143, 0.4757, 0.8515]]}, "structure_after_r2scan": {"lattice_angstrom": [[10.88, 0.0, 0.0], [0.0, 10.88, 0.0], [0.0, 0.0, 31.902]], "sites_fractional": [["Si", 0.0029, 0.9804, 0.444], ["Si", 0.2712, 0.2693, 0.4276], ["Si", 0.9888, 0.4868, 0.4276], ["Si", 0.2846, 0.7614, 0.4256], ["Si", 0.4856, 0.9806, 0.4281], ["Si", 0.7881, 0.2713, 0.4261], ["Si", 0.4841, 0.4703, 0.4261], ["Si", 0.7794, 0.7857, 0.4331], ["Si", 0.1309, 0.3794, 0.3848], ["Si", 0.3799, 0.1268, 0.386], ["Si", 0.1247, 0.875, 0.3872], ["Si", 0.3835, 0.617, 0.3821], ["Si", 0.6337, 0.3708, 0.3845], ["Si", 0.8883, 0.1222, 0.3837], ["Si", 0.6358, 0.8813, 0.3868], ["Si", 0.8733, 0.6304, 0.3888], ["Si", 0.0062, 0.2521, 0.3419], ["Si", 0.2503, 0.0018, 0.3434], ["Si", 0.9994, 0.7511, 0.3435], ["Si", 0.2502, 0.5013, 0.3405], ["Si", 0.5032, 0.249, 0.342], ["Si", 0.7554, 0.0044, 0.3419], ["Si", 0.5081, 0.7531, 0.3428], ["Si", 0.7515, 0.5054, 0.343], ["Si", 0.125, 0.125, 0.2984], ["Si", 0.375, 0.375, 0.2984], ["Si", 0.125, 0.625, 0.2984], ["Si", 0.375, 0.875, 0.2984], ["Si", 0.625, 0.125, 0.2984], ["Si", 0.875, 0.375, 0.2984], ["Si", 0.625, 0.625, 0.2984], ["Si", 0.875, 0.875, 0.2984], ["Si", 0.0, 0.0, 0.2558], ["Si", 0.25, 0.25, 0.2558], ["Si", 0.0, 0.5, 0.2558], ["Si", 0.25, 0.75, 0.2558], ["Si", 0.5, 0.0, 0.2558], ["Si", 0.75, 0.25, 0.2558], ["Si", 0.5, 0.5, 0.2558], ["Si", 0.75, 0.75, 0.2558], ["Si", 0.125, 0.375, 0.2131], ["Si", 0.375, 0.125, 0.2131], ["Si", 0.125, 0.875, 0.2131], ["Si", 0.375, 0.625, 0.2131], ["Si", 0.625, 0.375, 0.2131], ["Si", 0.875, 0.125, 0.2131], ["Si", 0.625, 0.875, 0.2131], ["Si", 0.875, 0.625, 0.2131], ["Si", 0.0, 0.25, 0.1705], ["Si", 0.25, 0.0, 0.1705], ["Si", 0.0, 0.75, 0.1705], ["Si", 0.25, 0.5, 0.1705], ["Si", 0.5, 0.25, 0.1705], ["Si", 0.75, 0.0, 0.1705], ["Si", 0.5, 0.75, 0.1705], ["Si", 0.75, 0.5, 0.1705], ["Si", 0.125, 0.125, 0.1279], ["Si", 0.375, 0.375, 0.1279], ["Si", 0.125, 0.625, 0.1279], ["Si", 0.375, 0.875, 0.1279], ["Si", 0.625, 0.125, 0.1279], ["Si", 0.875, 0.375, 0.1279], ["Si", 0.625, 0.625, 0.1279], ["Si", 0.875, 0.875, 0.1279], ["Si", 0.9989, 0.9997, 0.0836], ["Si", 0.2494, 0.2503, 0.0847], ["Si", 0.9973, 0.5019, 0.0863], ["Si", 0.2471, 0.7517, 0.0855], ["Si", 0.4973, 0.9975, 0.0833], ["Si", 0.7505, 0.2489, 0.0845], ["Si", 0.497, 0.5025, 0.0845], ["Si", 0.7457, 0.7525, 0.0833], ["Si", 0.1193, 0.3741, 0.0441], ["Si", 0.369, 0.1252, 0.0405], ["Si", 0.1219, 0.8716, 0.0409], ["Si", 0.3638, 0.6224, 0.0422], ["Si", 0.6214, 0.3761, 0.0428], ["Si", 0.8728, 0.1205, 0.0393], ["Si", 0.6107, 0.8634, 0.0373], ["Si", 0.8754, 0.627, 0.0427], ["Si", 0.9749, 0.2785, 0.0004], ["Si", 0.2564, 0.9859, 0.998], ["Si", 0.0224, 0.722, 0.9982], ["Si", 0.2234, 0.5108, 0.0005], ["Si", 0.5204, 0.2288, 0.0011], ["Si", 0.7206, 0.0126, 0.9999], ["Si", 0.4459, 0.763, 0.9938], ["Si", 0.765, 0.4854, 0.0023], ["O", 0.4594, 0.0393, 0.7108], ["O", 0.7562, 0.9594, 0.9543], ["O", 0.8241, 0.2125, 0.6339], ["Ga", 0.0389, 0.616, 0.679], ["Ga", 0.6156, 0.0775, 0.7358], ["O", 0.8823, 0.2742, 0.8327], ["Ga", 0.9107, 0.7898, 0.904], ["O", 0.6259, 0.1264, 0.9901], ["O", 0.713, 0.7526, 0.4794], ["O", 0.8534, 0.9194, 0.8743], ["Ga", 0.5247, 0.4824, 0.8422], ["Ga", 0.546, 0.7782, 0.7729], ["Ga", 0.4992, 0.3066, 0.7698], ["O", 0.8833, 0.2379, 0.549], ["In", 0.5512, 0.6892, 0.6815], ["O", 0.9486, 0.3183, 0.7435], ["Ga", 0.3577, 0.6661, 0.9011], ["O", 0.9958, 0.9391, 0.7023], ["O", 0.9964, 0.1466, 0.8844], ["O", 0.4461, 0.6911, 0.9489], ["O", 0.664, 0.752, 0.7294], ["O", 0.2261, 0.2045, 0.5504], ["O", 0.0566, 0.5291, 0.8065], ["O", 0.2599, 0.4831, 0.528], ["Ga", 0.7178, 0.9792, 0.8999], ["O", 0.659, 0.7035, 0.807], ["O", 0.2738, 0.716, 0.4767], ["O", 0.2429, 0.2416, 0.8891], ["O", 0.515, 0.1499, 0.5493], ["O", 0.8961, 0.3711, 0.4375], ["O", 0.302, 0.8172, 0.8796], ["O", 0.1935, 0.0398, 0.9557], ["O", 0.9709, 0.1045, 0.4747], ["O", 0.1555, 0.9007, 0.6223], ["O", 0.9782, 0.4563, 0.6679], ["O", 0.7587, 0.3302, 0.9144], ["Ga", 0.3224, 0.5409, 0.63], ["O", 0.1346, 0.6958, 0.7218], ["Ga", 0.774, 0.6567, 0.7637], ["O", 0.3612, 0.885, 0.9843], ["O", 0.4937, 0.6341, 0.8664], ["O", 0.42, 0.851, 0.8], ["In", 0.3429, 0.5133, 0.7349], ["O", 0.235, 0.9963, 0.7478], ["O", 0.2856, 0.4346, 0.9625], ["O", 0.7901, 0.0042, 0.5357], ["O", 0.133, 0.2406, 0.8067], ["Ga", 0.8716, 0.9297, 0.7456], ["Ga", 0.8234, 0.1359, 0.5052], ["O", 0.7128, 0.4358, 0.6827], ["Ga", 0.6457, 0.7196, 0.8641], ["O", 0.4583, 0.4641, 0.7888], ["O", 0.798, 0.7156, 0.5538], ["O", 0.6466, 0.1262, 0.8834], ["O", 0.419, 0.0717, 0.8531], ["Ga", 0.8104, 0.6543, 0.6078], ["Ga", 0.5986, 0.2729, 0.9109], ["O", 0.3099, 0.9433, 0.5419], ["Ga", 0.3212, 0.3812, 0.9104], ["O", 0.1324, 0.7254, 0.5462], ["In", 0.2731, 0.8147, 0.7522], ["O", 0.7283, 0.2144, 0.4679], ["Ga", 0.0357, 0.6751, 0.7701], ["Ga", 0.1966, 0.3617, 0.5652], ["O", 0.406, 0.324, 0.7161], ["O", 0.7162, 0.5398, 0.9584], ["Ga", 0.1263, 0.1177, 0.508], ["Ga", 0.5504, 0.3566, 0.6853], ["O", 0.3597, 0.6662, 0.5877], ["O", 0.8888, 0.8812, 0.4489], ["O", 0.9626, 0.783, 0.9574], ["Ga", 0.0043, 0.1346, 0.8254], ["In", 0.1175, 0.3253, 0.6697], ["Ga", 0.9134, 0.2933, 0.8929], ["Ga", 0.4541, 0.9814, 0.6556], ["In", 0.4054, 0.5891, 0.5126], ["O", 0.5609, 0.6203, 0.5467], ["O", 0.3801, 0.8736, 0.4314], ["O", 0.3764, 0.3734, 0.4415], ["O", 0.9546, 0.4663, 0.8919], ["Ga", 0.2025, 0.0777, 0.5944], ["O", 0.1758, 0.1822, 0.7079], ["O", 0.4449, 0.5251, 0.6712], ["Ga", 0.2714, 0.154, 0.8345], ["Ga", 0.4304, 0.9035, 0.8552], ["O", 0.3762, 0.1926, 0.7853], ["O", 0.252, 0.3902, 0.6196], ["O", 0.5263, 0.0074, 0.4755], ["Ga", 0.1122, 0.5698, 0.5192], ["Ga", 0.9468, 0.1319, 0.5925], ["O", 0.587, 0.8752, 0.8777], ["O", 0.7948, 0.4775, 0.5057], ["Ga", 0.8797, 0.4089, 0.5474], ["O", 0.9641, 0.0516, 0.7747], ["O", 0.3599, 0.0905, 0.6233], ["Ga", 0.5744, 0.1153, 0.8304], ["O", 0.5734, 0.3138, 0.6288], ["Ga", 0.7602, 0.3717, 0.8123], ["O", 0.6189, 0.2456, 0.7288], ["Ga", 0.701, 0.607, 0.5141], ["Ga", 0.9985, 0.8855, 0.6463], ["Ga", 0.0798, 0.5593, 0.8655], ["O", 0.0246, 0.2581, 0.952], ["O", 0.8834, 0.9869, 0.6219], ["O", 0.8079, 0.48, 0.5962], ["O", 0.204, 0.2052, 0.4663], ["O", 0.1528, 0.7697, 0.7998], ["Ga", 0.0779, 0.3763, 0.7747], ["O", 0.7554, 0.4808, 0.7679], ["Ga", 0.5102, 0.1728, 0.6035], ["Ga", 0.1537, 0.8494, 0.8502], ["O", 0.4729, 0.369, 0.8819], ["Ga", 0.8582, 0.438, 0.7181], ["O", 0.6537, 0.69, 0.6263], ["O", 0.6284, 0.0141, 0.7883], ["O", 0.6121, 0.2754, 0.8133], ["O", 0.5655, 0.8708, 0.5533], ["Ga", 0.7263, 0.8574, 0.5312], ["O", 0.9145, 0.6026, 0.7279], ["O", 0.7849, 0.6774, 0.892], ["O", 0.0854, 0.1819, 0.6242], ["O", 0.5341, 0.5424, 0.4675], ["O", 0.7529, 0.0086, 0.7096], ["O", 0.1255, 0.6172, 0.9835], ["O", 0.6009, 0.0551, 0.6365], ["O", 0.0627, 0.0426, 0.5574], ["O", 0.2482, 0.5361, 0.8847], ["Ga", 0.7623, 0.0627, 0.6534], ["O", 0.1788, 0.6315, 0.6405], ["O", 0.4858, 0.273, 0.9533], ["O", 0.1731, 0.4359, 0.7298], ["O", 0.4218, 0.6982, 0.7357], ["Ga", 0.1283, 0.154, 0.9221], ["O", 0.1554, 0.0187, 0.8416], ["O", 0.8711, 0.3828, 0.9924], ["Ga", 0.2075, 0.8444, 0.5116], ["Ga", 0.7822, 0.5085, 0.9064], ["O", 0.0448, 0.4479, 0.5541], ["O", 0.8913, 0.7853, 0.7754], ["Ga", 0.5245, 0.7428, 0.5898], ["O", 0.0461, 0.5578, 0.4679], ["O", 0.0509, 0.7292, 0.8751], ["Ga", 0.4695, 0.0017, 0.5294], ["Ga", 0.3279, 0.1405, 0.7317], ["O", 0.124, 0.9502, 0.4776], ["O", 0.455, 0.8196, 0.6433], ["Ga", 0.7472, 0.362, 0.6316], ["Ga", 0.0847, 0.0587, 0.7323], ["O", 0.9384, 0.7212, 0.642], ["Ga", 0.2064, 0.7521, 0.6002], ["O", 0.6944, 0.4812, 0.8528]]}, "definitions": "The barrier for holes is the channel's valence edge less the insulator's, and that for electrons is the insulator's conduction edge less the channel's. By our own rule, the glass's valence edge passes over one filled level for every 20 anions, which in oxides usually puts it 0.2 to 0.7 eV under the highest, and with nitrogen can put it further. Its conduction edge passes over up to as many empty levels that are spread over fewer than ten atoms.", "notes_on_the_results": {"why_null": "Most of this design's stacks have no gap, so charge can cross their interfaces and pin the line-up. The mean barriers are left null, as are those of each stack with no gap."}, "run_times": ["r²SCAN and HSE06 on the channel's crystal in our DFT code (8 atoms): 26 s on 16 vCPUs (Intel Xeon).", "melt, quench and vibrations of the glass with PET-MAD, 6 runs (125 atoms): 2,489 to 2,679 s each on 4 vCPUs (AMD EPYC).", "r²SCAN relaxation of the glass in our DFT code, 6 runs (125 atoms): 216 to 1,384 s each on 16 vCPUs (AMD EPYC, Intel Xeon).", "levels of the glass in our DFT code, once with HSE06 and twice with dielectric-dependent PBE0, 6 runs (125 atoms): 397 to 1,315 s each on 16 vCPUs (AMD EPYC, Intel Xeon).", "melt and quench of the insulator on the channel with PET-MAD, 10 runs (239 atoms): 764 to 2,021 s each on 16 vCPUs (AMD EPYC, Intel Xeon).", "r²SCAN relaxation of the stack in our DFT code, 10 runs (239 atoms): 159 to 320 s each on 16 vCPUs (AMD EPYC, Intel Xeon)."]}